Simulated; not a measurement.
{"formula": "Mg3Ni8Sn", "space_group": "R3m", "property": "relaxed structure and formation energy", "method": {"name": "r²SCAN", "program": "dft", "known_error": "On alloys and other crystals with few anions or none in our tests, it missed measured formation enthalpies by 0.05 eV per atom and volumes by 1.5% on average. Its competing phases and elements may have used any of our builds. Put on one zero, their energies agreed within 0.13 meV per atom in nine of ten, but about one magnetic run in fifty ended in another state."}, "notes": ["A learned potential took the relaxation's first steps, and DFT finished it. No distortion of lower symmetry was looked for, except any that an order of spins or orbitals brings, so the crystal may be unstable against one.", "The values with spin–orbit coupling rest on a further run, with no atom moved. All the others leave it out.", "The hull is built from a list of measured and predicted phases of these elements, in the same method. Most of those were relaxed by a learned potential and then loosely by DFT, which in a few left the potential's cell as it was.", "In our tests the cohesive energies of 22 transition metals missed by 0.4 eV per atom on average, and a compound carries its elements' errors in proportion.", "The states at the Fermi level are averaged over about 0.1 eV.", "A label such as Mg1 counts that element's sites, in the structure's order.", "The formation energy is relative to hcp Mg, ferromagnetic fcc Ni and grey Sn.", "Our list of phases has no other structure of this formula, so none was compared.", "r²SCAN puts grey tin, the reference for Sn, about 0.1 eV per atom too far below white tin, the metal (against the real difference in Mehl et al., arXiv:2010.07168). So a metal's formation energy can be about 0.1 eV too high for each Sn atom, as our fit to measured intermetallics also finds, with a wide scatter. That changes its energy above the hull only where elemental Sn is a competing phase."], "values": {"formation_energy_eV_per_atom": -0.131, "energy_above_hull_meV_per_atom": 39, "cohesive_energy_eV_per_atom": 3.93, "band_gap_eV": 0.0, "states_at_fermi_level_per_eV_per_atom": 0.91, "unenhanced_sommerfeld_coefficient_mJ_per_K2_per_mol_of_atoms": 2.15, "density_g_per_cm3": 7.05, "volume_Å3_per_atom": 12.98, "magnetic_order": "none", "formation_energy_with_spin_orbit_eV_per_atom": -0.131, "band_gap_with_spin_orbit_eV": 0.0, "states_at_fermi_level_with_spin_orbit_per_eV_per_atom": 0.91, "dimensions_of_bonding": 3, "is_polar": true, "nearest_neighbours_Å": {"Ni–Ni": 2.39, "Mg–Ni": 2.77, "Ni–Sn": 2.8}, "neighbours": {"Mg1": "12 Ni (6 at 2.79, 3 at 2.82 and 3 at 2.85 Å), 1 Mg at 2.91 Å and 3 Sn at 2.96 Å", "Mg2": "12 Ni (3 at 2.79, 3 at 2.80 and 6 at 2.82 Å) and 4 Mg at 2.91 Å", "Mg3": "12 Ni (3 at 2.77, 3 at 2.80 and 6 at 2.83 Å), 3 Mg at 2.91 Å and 1 Sn at 2.96 Å", "Ni1": "6 Ni (3 at 2.40 and 3 at 2.41 Å), 3 Sn at 2.82 Å and 3 Mg at 2.82 Å [icosahedron]", "Ni2": "6 Ni (3 at 2.39 and 3 at 2.40 Å) and 6 Mg at 2.80 Å [icosahedron]", "Ni3": "6 Ni (2 at 2.39, 3 at 2.40 and 1 at 2.41 Å), 4 Mg (1 at 2.79, 2 at 2.83 and 1 at 2.85 Å) and 2 Sn at 2.80 Å [icosahedron]", "Ni4": "6 Ni (3 at 2.39 and 3 at 2.40 Å), 5 Mg (1 at 2.77, 2 at 2.79 and 2 at 2.82 Å) and 1 Sn at 2.84 Å [icosahedron]", "Sn": "12 Ni (6 at 2.80, 3 at 2.82 and 3 at 2.84 Å) and 4 Mg at 2.96 Å"}, "lowest_mixture_of_other_formulas": [{"formula": "MgNi2", "space_group": "P6_3/mmc", "share_of_atoms": 0.75, "formation_energy_eV_per_atom": -0.167, "structure_is_from": "the Materials Project"}, {"formula": "Ni3Sn2", "space_group": "Pnma", "share_of_atoms": 0.208, "formation_energy_eV_per_atom": -0.215, "structure_is_from": "the Materials Project"}, {"formula": "Ni", "share_of_atoms": 0.042}], "energy_above_that_mixture_meV_per_atom": 39}, "structure": {"cell": {"a": 4.791, "c": 23.507}, "sites": [["Mg", "3a", 0, 0, 0], ["Mg", "3a", 0, 0, 0.1238], ["Mg", "3a", 0, 0, 0.4959], ["Ni", "3a", 0, 0, 0.3107], ["Ni", "3a", 0, 0, 0.8102], ["Ni", "9b", 0.1661, 0.8339, 0.8936], ["Ni", "9b", 0.1673, 0.8327, 0.3939], ["Sn", "3a", 0, 0, 0.6217]], "relaxed_in": "r²SCAN", "before_relaxation": {"source": "a calculated one from the Alexandria database", "space_group": "R3m", "cell": {"a": 4.854, "c": 23.65}, "sites": [["Mg", "3a", 0, 0, 0], ["Mg", "3a", 0, 0, 0.1233], ["Mg", "3a", 0, 0, 0.4951], ["Ni", "3a", 0, 0, 0.3102], ["Ni", "3a", 0, 0, 0.8098], ["Ni", "9b", 0.166, 0.834, 0.8932], ["Ni", "9b", 0.1672, 0.8328, 0.3934], ["Sn", "3a", 0, 0, 0.6212]]}}, "notes_on_the_results": {"notes": ["The relaxed crystal is itself among the listed phases, one from Alexandria.", "Weak moments appear on a coarse mesh of k-points, but not on the finest."]}, "run_times": {"relaxation_and_ground_state": ["The learned potential PET-OMat, first guess at the structure, which DFT may not use (12 atoms): 8 s on 4 vCPUs (AMD EPYC).", "r²SCAN single point, 11 runs (12 atoms): from 8 s (242 k-points, light settings) to 90 s (242 k-points, spin-polarised, light settings) on 4 vCPUs, summing to 7.1 min.", "r²SCAN single point, 3 runs (12 atoms, spin-polarised): from 24 s (242 k-points, light settings) to 72 s (784 k-points) on 16 vCPUs (Intel Xeon), summing to 2.4 min.", "r²SCAN relaxation (12 atoms, 256 k-points, spin-polarised, 5 steps): 24 s on 16 vCPUs (Intel Xeon).", "r²SCAN single point with band energies (12 atoms, 256 k-points, bands at 154 k-points): 10 s on 16 vCPUs (AMD EPYC).", "r²SCAN single point with density of states (12 atoms, 108 k-points, 864-point k-mesh for the density of states): 47 s on 4 vCPUs (Intel Xeon).", "r²SCAN+SOC single point with density of states (12 atoms, 108 k-points, 864-point k-mesh for the density of states): 24 s on 16 vCPUs (AMD EPYC).", "Together these used 86 vCPU-minutes."]}}